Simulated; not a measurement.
{"formula": "C30H26N12S2", "space_group": "P-1", "property": "electric field gradients and quadrupole couplings", "method": {"name": "r²SCAN+rVV10", "program": "dft", "known_error": "In our tests on 74 crystals, 83 quadrupole couplings of various elements lay typically 10% from the measured ones, and within 25% four times in five, though small ones can be far off."}, "notes": ["The gradients are for atoms at rest. Vzz is the tensor's principal value of largest size. A coupling is the size of eQVzz/h, for the isotope's tabulated quadrupole moment Q (Stone, IAEA, INDC(NDS)-0833, 2021). A site's number counts its element's sites in the structure's order.", "Our tests had no ²H, and no ¹⁴N in a molecule. Where water or a CH₃, NH₃ or NH₄ group turns, a measured coupling is an average, and can be far smaller."], "caution": "Some of these results are doubtful; see the notes after them.", "structure": {"cell": {"a": 5.96, "b": 8.242, "c": 15.167, "alpha": 87.19, "beta": 80.35, "gamma": 73.19}, "sites": [["C", "2i", -0.0017, 0.2485, 0.28], ["C", "2i", 0.0108, 0.9728, 0.2259], ["C", "2i", 0.0843, 0.1302, 0.5092], ["C", "2i", 0.1017, 0.3949, 0.2764], ["C", "2i", 0.1119, 0.1072, 0.2241], ["C", "2i", 0.1326, 0.8809, 0.4406], ["C", "2i", 0.1751, 0.2698, 0.5186], ["C", "2i", 0.1967, 0.024, 0.7165], ["C", "2i", 0.1987, 0.2222, 0.9466], ["C", "2i", 0.2113, 0.7498, 0.6625], ["C", "2i", 0.2201, 0.4198, 0.1817], ["C", "2i", 0.2741, 0.7537, 0.3776], ["C", "2i", 0.3074, 0.8849, 0.6601], ["C", "2i", 0.336, 0.1015, 0.1651], ["C", "2i", 0.4131, 0.2597, 0.1475], ["H", "2i", 0.0383, 0.4908, 0.6994], ["H", "2i", 0.0967, 0.8674, 0.1805], ["H", "2i", 0.0862, 0.4518, 0.1376], ["H", "2i", 0.2171, 0.4658, 0.9471], ["H", "2i", 0.2336, 0.3723, 0.3216], ["H", "2i", 0.2759, 0.1272, 0.7167], ["H", "2i", 0.2512, 0.9674, 0.9357], ["H", "2i", 0.301, 0.6397, 0.6203], ["H", "2i", 0.2961, 0.5257, 0.1799], ["H", "2i", 0.4714, 0.882, 0.6161], ["H", "2i", 0.4676, 0.3134, 0.89], ["H", "2i", 0.4283, 0.7546, 0.8215], ["H", "2i", 0.469, 0.2703, 0.0754], ["N", "2i", 0.2143, 0.0115, 0.4502], ["N", "2i", 0.25, 0.3826, 0.5248], ["N", "2i", 0.2999, 0.3455, 0.924], ["N", "2i", 0.328, 0.0634, 0.919], ["N", "2i", 0.3929, 0.652, 0.3268], ["N", "2i", 0.4592, 0.9541, 0.1336], ["S", "2i", 0.0775, 0.7443, 0.9941]], "relaxed_in": "r²SCAN+rVV10", "starting_structure": "a measured one from the Crystallography Open Database"}, "values": {"sites": {"C1": {"Vzz_1e21_V_per_m2": 3.19, "asymmetry": 0.16}, "C2": {"Vzz_1e21_V_per_m2": 3.2, "asymmetry": 0.14}, "C3": {"Vzz_1e21_V_per_m2": 1.51, "asymmetry": 0.88}, "C4": {"Vzz_1e21_V_per_m2": 0.55, "asymmetry": 1.0}, "C5": {"Vzz_1e21_V_per_m2": 2.51, "asymmetry": 0.4}, "C6": {"Vzz_1e21_V_per_m2": 1.67, "asymmetry": 0.72}, "C7": {"Vzz_1e21_V_per_m2": -3.03, "asymmetry": 0.04}, "C8": {"Vzz_1e21_V_per_m2": 2.79, "asymmetry": 0.17}, "C9": {"Vzz_1e21_V_per_m2": 2.59, "asymmetry": 0.61}, "C10": {"Vzz_1e21_V_per_m2": 2.83, "asymmetry": 0.1}, "C11": {"Vzz_1e21_V_per_m2": -0.84, "asymmetry": 0.79}, "C12": {"Vzz_1e21_V_per_m2": -2.92, "asymmetry": 0.02}, "C13": {"Vzz_1e21_V_per_m2": 3.17, "asymmetry": 0.08}, "C14": {"Vzz_1e21_V_per_m2": 2.52, "asymmetry": 0.39}, "C15": {"Vzz_1e21_V_per_m2": 0.72, "asymmetry": 0.25}, "H1": {"Vzz_1e21_V_per_m2": 2.75, "asymmetry": 0.03, "isotope": "2H", "quadrupole_coupling_size_MHz": 0.19, "highest_NQR_line_MHz": 0.144}, "H2": {"Vzz_1e21_V_per_m2": 2.84, "asymmetry": 0.05, "isotope": "2H", "quadrupole_coupling_size_MHz": 0.196, "highest_NQR_line_MHz": 0.15}, "H3": {"Vzz_1e21_V_per_m2": 2.74, "asymmetry": 0.03, "isotope": "2H", "quadrupole_coupling_size_MHz": 0.189, "highest_NQR_line_MHz": 0.143}, "H4": {"Vzz_1e21_V_per_m2": 3.09, "asymmetry": 0.19, "isotope": "2H", "quadrupole_coupling_size_MHz": 0.214, "highest_NQR_line_MHz": 0.17}, "H5": {"Vzz_1e21_V_per_m2": 2.7, "asymmetry": 0.01, "isotope": "2H", "quadrupole_coupling_size_MHz": 0.187, "highest_NQR_line_MHz": 0.141}, "H6": {"Vzz_1e21_V_per_m2": 2.85, "asymmetry": 0.06, "isotope": "2H", "quadrupole_coupling_size_MHz": 0.197, "highest_NQR_line_MHz": 0.151}, "H7": {"Vzz_1e21_V_per_m2": 3.05, "asymmetry": 0.21, "isotope": "2H", "quadrupole_coupling_size_MHz": 0.211, "highest_NQR_line_MHz": 0.169}, "H8": {"Vzz_1e21_V_per_m2": 2.8, "asymmetry": 0.07, "isotope": "2H", "quadrupole_coupling_size_MHz": 0.193, "highest_NQR_line_MHz": 0.148}, "H9": {"Vzz_1e21_V_per_m2": 2.82, "asymmetry": 0.04, "isotope": "2H", "quadrupole_coupling_size_MHz": 0.195, "highest_NQR_line_MHz": 0.148}, "H10": {"Vzz_1e21_V_per_m2": 2.89, "asymmetry": 0.04, "isotope": "2H", "quadrupole_coupling_size_MHz": 0.2, "highest_NQR_line_MHz": 0.152}, "H11": {"Vzz_1e21_V_per_m2": 3.6, "asymmetry": 0.15, "isotope": "2H", "quadrupole_coupling_size_MHz": 0.249, "highest_NQR_line_MHz": 0.196}, "H12": {"Vzz_1e21_V_per_m2": 2.64, "asymmetry": 0.03, "isotope": "2H", "quadrupole_coupling_size_MHz": 0.183, "highest_NQR_line_MHz": 0.139}, "H13": {"Vzz_1e21_V_per_m2": 2.68, "asymmetry": 0.04, "isotope": "2H", "quadrupole_coupling_size_MHz": 0.185, "highest_NQR_line_MHz": 0.141}, "N1": {"Vzz_1e21_V_per_m2": -10.5, "asymmetry": 0.29, "Vzz_axis": "at 58° to its shortest bond (to C)", "isotope": "14N", "quadrupole_coupling_size_MHz": 5.2, "highest_NQR_line_MHz": 4.28}, "N2": {"Vzz_1e21_V_per_m2": -9.17, "asymmetry": 0.02, "Vzz_axis": "towards a neighbouring C", "isotope": "14N", "quadrupole_coupling_size_MHz": 4.53, "highest_NQR_line_MHz": 3.42}, "N3": {"Vzz_1e21_V_per_m2": -6.87, "asymmetry": 0.38, "Vzz_axis": "at 88° to the line to its nearest atom, an H", "isotope": "14N", "quadrupole_coupling_size_MHz": 3.39, "highest_NQR_line_MHz": 2.87}, "N4": {"Vzz_1e21_V_per_m2": -8.77, "asymmetry": 0.56, "Vzz_axis": "at 88° to the line to its nearest atom, an H", "isotope": "14N", "quadrupole_coupling_size_MHz": 4.33, "highest_NQR_line_MHz": 3.86}, "N5": {"Vzz_1e21_V_per_m2": -9.22, "asymmetry": 0.01, "Vzz_axis": "towards a neighbouring C", "isotope": "14N", "quadrupole_coupling_size_MHz": 4.56, "highest_NQR_line_MHz": 3.43}, "N6": {"Vzz_1e21_V_per_m2": -10.2, "asymmetry": 0.54, "Vzz_axis": "at 44° to its shortest bond (to C)", "isotope": "14N", "quadrupole_coupling_size_MHz": 5.05, "highest_NQR_line_MHz": 4.47}, "S": {"Vzz_1e21_V_per_m2": 21.2, "asymmetry": 0.48, "isotope": "33S", "quadrupole_coupling_size_MHz": 35.6, "highest_NQR_line_MHz": 18.5}}}, "ground_state": {"method": "r²SCAN+rVV10", "program": "dft", "energy_above_hull_meV_per_atom": 260, "magnetic_order": "none"}, "notes_on_the_results": {"notes": ["By Löwdin's projections, N1's p orbital along the axis of Vzz holds 1.60 electrons, and the two across it 1.10 each on average; N5's p orbital along the axis of Vzz holds 1.49 electrons, and the two across it 1.05 each on average; N6's p orbital along the axis of Vzz holds 1.57 electrons, and the two across it 1.11 each on average. These counts move charge from anions to cations, so they compare only between sites with like neighbours, and to about 0.03 electron. In our tests such counts followed large changes of a gradient, but not always those of about 10%.", "Where the asymmetry is near 1, Vzz's sign and axis say little.", "The remaining notes are on the crystal's structure and ground state.", "In our tests on crystals of molecules, so narrow a gap in r²SCAN+rVV10 was typically 25 to 40% narrower than HSE06's, which may itself be too narrow."]}, "run_times": {"this_property": ["r²SCAN+rVV10 single point with electric field gradients (70 atoms, 72 k-points): 41 s on 16 vCPUs (Intel Xeon).", "r²SCAN+rVV10 single point (70 atoms, 72 k-points): 71 s on 16 vCPUs (AMD EPYC).", "Together these used 30 vCPU-minutes."]}}